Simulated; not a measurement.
{"formula": "Cd2TeSe", "space_group": "P-4m2", "property": "point defect", "of": {"defect": "In on Cd's site"}, "method": {"name": "r²SCAN+rVV10 supercell at one k-point, searched from several starting structures in PBEsol, corrected for its size, and set against HSE06's band edges", "program": "VASP 6.6.1, with our DFT code for the band edges and the permittivity, and pydefect 0.10.1 for the correction", "known_error": "Twenty donors' levels were 0.15 eV from measured ones on average, but the seven deeper than 0.1 eV were 0.4 off and the worst 1.4; formation energies were 0.5 eV off for Schottky and Frenkel pairs, nearly all in halides, and a like calculation of neutral oxygen vacancies was 0.8 eV off."}, "notes": ["Charges from +1 to −1 were calculated, in a supercell of 48 atoms whose images lie 11.8 Å apart. There, at one mean-value k-point, away from Γ, VASP relaxed eleven defect structures with PBEsol, and then, with r²SCAN+rVV10, the best at each charge that the defect held. A relaxation stops, often at its first step in the second functional, once it is predicted to gain under 4 meV more in the first or 8 meV in the second, and that gain is counted. One that runs out of steps may have up to 50 meV left. The size correction (after Kumagai and Oba) uses a static permittivity of 10.3 to 10.4 by axis.", "Only the nearest neighbours are listed, so longer bonds may be left out.", "The remaining notes are on the crystal's structure and ground state.", "Without spin–orbit coupling, a narrow gap in r²SCAN+rVV10 of a compound of Sb, Te, Hg or Tl can be too wide as well as too narrow.", "With spin–orbit coupling a gap in r²SCAN+rVV10 is usually too narrow, so it needn't be nearer the real one than the gap without."], "structure": {"cell": {"a": 4.47, "c": 6.284}, "sites": [["Cd", "2g", 0, 0.5, 0.2679], ["Te", "1a", 0, 0, 0], ["Se", "1c", 0.5, 0.5, 0.5]], "relaxed_in": "r²SCAN+rVV10", "starting_structure": "a calculated one from the Materials Project"}, "values": {"host_band_gap_eV": 1.35, "stable_charges": [1, 0], "transition_levels": [{"charges": "+1/0", "above_valence_band_eV": 1.34, "below_conduction_band_eV": 0.01, "kind": "shallow donor"}], "formation_energy_with_fermi_level_at_valence_band_top_eV": {"+1": -0.91, "0": 0.43, "-1": 2.58}, "formation_energy_with_fermi_level_in_mid_gap_eV": -0.23, "growth_for_these_energies": {"favours_the_defect": "most", "chemical_potentials_from_elements_at_0_K_eV": {"In": 0.0, "Cd": -0.14}, "in_equilibrium_with": ["the phases into which the crystal would decompose, in its place", "solid CdSe from the Materials Project", "solid InSe from the Materials Project"]}}, "ground_state": {"method": "r²SCAN+rVV10", "program": "our DFT code", "energy_above_hull_meV_per_atom": 15, "magnetic_order": "none"}, "notes_on_the_results": {"notes": ["Aligned by the mean electrostatic potential, HSE06's valence-band top lies 0.23 eV below r²SCAN+rVV10's, and its conduction-band bottom 0.22 eV above r²SCAN+rVV10's, whose gap is 0.90 eV with the supercell's settings. These values leave out spin–orbit coupling, which narrows the ground state's gap by 0.22 eV. Unless it is said below, a deep level stays put while those edges move, so its depth changes by that edge's shift.", "The level (+1/0) is shallow: no deeper state of its electron was found by a search that began in PBEsol, and a hydrogen-like model with a calculated band mass of 0.11 free-electron masses binds it by roughly 0.014 eV. No negative state was found to be stable in the gap (though the crossing (+1/−1) lies only 0.39 eV inside the conduction band).", "At a charge of +1, it has 2 Se at 2.63 Å and 2 Te at 2.77 Å, where Cd had 2 Se at 2.67 Å and 2 Te at 2.80 Å.", "At a charge of −1 it or the atoms near it can rearrange, but the best such structure that was found misses being stable by 0.80 eV where it comes nearest: it has 2 Se at 2.90 Å, 2 Te at 3.02 to 3.20 Å and 1 Cd at 3.50 Å, where Cd had 2 Se at 2.67 Å and 2 Te at 2.80 Å, and lies 0.9 Å off the site.", "These energies put the crystal 15 meV per atom above its competing phases of other formulas, which is within the functional's error, so it is taken as level with them, which narrows the chemical potentials' range or fixes them.", "With the Fermi level less than 0.91 eV above the valence-band top its energy is below zero, so it would form until it had pushed the Fermi level back."]}, "run_times": {"this_property": ["Our DFT code, r²SCAN single point, 2 runs (4 atoms): 7 s (72 k-points) and 9 s (294 k-points) on 4 vCPUs (AMD EPYC).", "Our DFT code, r²SCAN single point with band energies, 3 runs (4 atoms, 245 k-points): from 7 s (bands at 3 k-points) to 16 s (bands at 100 k-points) on 4 vCPUs (AMD EPYC), summing to 33 s.", "Our DFT code, HSE06 single point (4 atoms, 108 k-points): 19 s on 16 vCPUs (AMD EPYC).", "Our DFT code, r²SCAN DFPT Γ-point phonons, permittivity and Born charges with their ground state (4 atoms, 245 k-points, 1,296-point k-mesh for the density and further k-points of its own for the field's response): 25 s on 16 vCPUs (AMD EPYC).", "pydefect, finite-size charge corrections, 16 runs: 2 to 3 s each on 4 vCPUs (AMD EPYC), summing to 37 s.", "Its runs, timed or not, include those on the perfect crystal, and any on an element, but not those behind its hull of competing phases."]}}